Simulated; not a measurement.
{"material": "Ta on AlGaAs₂(110)", "family": "semiconductors under one contact", "design": {"semiconductor": "AlGaAs2", "face": "(110)", "contact": "Ta"}, "name": "Ta on AlGaAs₂(110)", "semiconductor": "AlGaAs2", "semiconductor_face": "(110)", "contact": "Ta", "contact_structure": "bcc", "contact_space_group": "Im-3m", "spin": "none, so any magnetic order is left out", "terminating_element": null, "segregated_element": null, "method": "Periodic cells of alternating semiconductor and contact, each with two interfaces and its own orientation of the contact, which takes the strain. The learned potential PET-MAD chose each cell's endings and arrangement. Our DFT code then relaxed all but the semiconductor's middle in r²SCAN (PAW, 480 eV). A barrier joins r²SCAN's Fermi level to the bulk's HSE06 band edges through the electrostatic potential in that middle, with spin–orbit coupling in the valence edge. It and the interface energy are means of the cell's two interfaces. The interface energy is against the bulk semiconductor and the strained contact, whose strain energy is the learned potential's, at the chemical potentials given, which are in the middle of any range that is left free, and against the pure element for any added atoms. That with no reservoir has each cell at the potentials that favour it least, of those that the two crystals allow with the difference between the two mixed elements held as given. A relaxation has settled once its forces are under 0.12 eV/Å and the next step promises under 0.03 eV, or once they are under 0.35 eV/Å and two steps have gained under 0.03 eV.", "check_against_measurements": {"summary": "The calculated electron barriers were compared with 84 published values, for cleanly laid metals and a few silicides on 16 semiconductors, and their difference between two semiconductors under one contact was 0.42 eV off (root mean square), or 0.38 eV without two partly finished cases. Diamond, SiC, GaN and ZnO were then set aside, as their barriers had been 0.6 to 1.2 eV off in separate checks of changing the contact, and on the other eleven it was 0.30 eV off, against 0.58 eV for predicting none, with barriers that were 0.16 eV too low on average, and nearly 0.4 eV on ZnS, ZnTe and CdTe. The difference between two contacts on one III–V crystal was worse than predicting none, and so was that between two nitrides or other such compounds on Si or Ge. On Ge, counting a later comparison, six of the seven contacts that were calculated under 0.35 eV measure 0.49 to 0.60. The ordered alloys, InAs, GaSb, AlSb, AlP, BP, BAs, BeTe, CdSe, the polar faces of CdS, compound contacts on any of these but Si and Ge, hole barriers, interface energies and the effect of changing the face are unchecked.", "properties": {"electron barrier": {"bar": "missed, with an error in a change of 0.42 eV, against a bar of 0.40 and 1.50 for predicting no change, once two partly finished cases are counted", "least_change_taken_as_resolved": "0.45 eV"}}, "failed": {"a barrier's change between two contacts on one III–V crystal": "an error in a change of 0.22 eV, against a bar of 0.40 and 0.17 for predicting no change", "a barrier's change between two nitrides or other such compounds on Si or Ge": "an error in a change of 0.36 eV, against a bar of 0.40 and 0.26 for predicting no change"}}, "notes": ["arsenic's chemical potential is against its layers as r²SCAN relaxed them, which lie much further apart than in grey arsenic", "every interface is clean and at 0 K; the search lets the outer 3 to 4 Å of each crystal mix, which for a reactive metal can take up most or all of the contact, as that may be only 11 Å thick", "the search is short and can miss the lowest arrangement, and the barriers have no image lowering or band bending", "the k-mesh is shifted to leave out the zone's centre, so states at a band's very edge aren't sampled; a negative barrier means that the Fermi level lies in the band, and its size is rough", "VASP supplied the band edges' small steps from the k-mesh to the true extrema, and the spin–orbit shift", "the two mixed elements' chemical potentials differ as the energies of formation of AlAs and GaAs do, or as nearly as the contact allows", "AlGaAs₂ is an ordered crystal, which stands for the alloy with equal parts", "a parent compound's calculated gap is 0.2 to 0.4 eV too narrow, so this crystal's is probably narrower than the real alloy's"], "caution": "Some of these results are doubtful; see the notes after them.", "electron_barrier_eV": 0.84, "hole_barrier_eV": 0.9, "hse06_band_gap_eV": 1.74, "interface_energy_J_per_m2": 0.61, "interface_energy_with_no_reservoir_J_per_m2": 0.78, "values_are": "means over the cells", "cells_without_a_result": 0, "barrier_standard_error_eV": 0.32, "barrier_standard_error_is": "from these cells' scatter", "chemical_potentials_against_the_elements_eV": {"Al": -0.79, "Ga": -0.45, "As": -0.45, "Ta": 0.0}, "cells": [{"contact_face": "(100)", "contact_strains_percent": [5.1, -0.9], "area_angstrom2": 68.3, "formula": "Al19As43Ga19Ta48", "electron_barrier_eV": 1.16, "hole_barrier_eV": 0.58, "interface_energy_J_per_m2": 0.39, "rough_electron_barriers_at_the_semiconductors_upper_and_lower_faces_from_the_field_in_its_middle_eV": [1.24, 1.08], "k_mesh": [4, 4, 1], "largest_force_eV_per_angstrom": 0.05, "relaxation_settled": true, "thickest_mixed_layer_angstrom": 0.0, "contact_atoms": 48, "contact_atoms_over_3.6_angstrom_from_the_semiconductors": 24, "structure_from_the_learned_potential": {"lattice_angstrom": [[4.015, 5.667, 0.0], [-8.029, 5.667, 0.0], [-0.106, 3.879, 39.2]], "species": ["Ta", "Ta", "Ta", "Ta", "Ta", "Ta", "Ta", "Ta", "Ta", "Ta", "Ta", "Ta", "Ta", "Ta", "Ta", "Ta", "Ta", "Ta", "As", "As", "Ga", "As", "As", "As", "Al", "Al", "As", "Al", "As", "As", "As", "Ga", "Ga", "Ga", "Al", "Al", "Al", "As", "As", "As", "Ga", "As", "Ga", "As", "Ga", "As", "Al", "Al", "Al", "As", "As", "As", "Ga", "As", "Ga", "As", "Ga", "As", "Al", "Al", "Al", "As", "As", "As", "Ga", "As", "Ga", "As", "Ga", "As", "Al", "Al", "Al", "As", "As", "As", "Ga", "As", "Ga", "As", "Ga", "As", "As", "As", "As", "Al", "Al", "Al", "Ga", "As", "Ga", "Ga", "As", "Al", "As", "As", "As", "As", "As", "Ta", "Ta", "Ta", "Ta", "Ta", "Ta", "Ta", "Ta", "Ta", "Ta", "Ta", "Ta", "Ta", "Ta", "Ta", "Ta", "Ta", "Ta", "Ta", "Ta", "Ta", "Ta", "Ta", "Ta", "Ta", "Ta", "Ta", "Ta", "Ta", "Ta"], "cartesian_positions_angstrom": [[-0.228, 3.241, -18.129], [-0.906, 7.947, -18.133], [-2.908, 5.128, -18.134], [1.774, 6.065, -18.131], [-5.59, 7.009, -18.123], [-3.571, 9.853, -18.118], [-2.578, 2.773, -16.575], [2.114, 3.696, -16.566], [-3.25, 7.49, -16.54], [-5.244, 4.651, -16.522], [0.103, 0.904, -16.511], [-0.569, 5.585, -16.511], [1.829, 6.1, -14.94], [-0.917, 7.979, -14.933], [-2.974, 5.119, -14.938], [-0.23, 3.213, -14.927], [-3.532, 9.858, -14.883], [-5.577, 6.994, -14.861], [2.188, 3.77, -13.83], [-2.613, 2.754, -13.809], [-0.554, 5.619, -13.761], [-3.232, 7.461, -13.733], [0.087, 0.849, -13.701], [-5.242, 4.633, -13.672], [1.2, 2.428, -12.014], [-2.783, 9.159, -11.765], [-0.385, 4.303, -11.728], [-2.64, 3.44, -11.384], [-2.039, 7.29, -10.13], [2.081, 7.087, -10.097], [-5.916, 6.931, -10.096], [-3.804, 5.466, -10.211], [-3.872, 11.044, -10.207], [0.012, 5.882, -9.91], [-6.022, 8.462, -8.076], [-2.002, 2.804, -8.034], [-2.017, 8.536, -8.013], [-0.007, 4.253, -8.045], [-3.996, 4.261, -8.025], [-4.044, 9.908, -8.019], [-4.015, 5.667, -6.022], [-2.007, 7.089, -6.022], [4.015, 5.667, -6.022], [-6.022, 7.089, -6.022], [0.0, 5.667, -6.022], [-2.007, 1.422, -6.022], [-2.007, 8.5, -4.015], [2.007, 2.833, -4.015], [-2.007, 2.833, -4.015], [-4.015, 4.245, -4.015], [-4.015, 9.911, -4.015], [0.0, 4.245, -4.015], [-4.015, 5.667, -2.007], [-2.007, 7.089, -2.007], [4.015, 5.667, -2.007], [-6.022, 7.089, -2.007], [0.0, 5.667, -2.007], [-2.007, 1.422, -2.007], [-2.007, 8.5, 0.0], [-6.022, 8.5, 0.0], [-2.007, 2.833, 0.0], [-4.015, 4.245, 0.0], [-4.015, 9.911, 0.0], [0.0, 4.245, 0.0], [-4.015, 5.667, 2.007], [-2.007, 7.089, 2.007], [4.015, 5.667, 2.007], [-6.022, 7.089, 2.007], [0.0, 5.667, 2.007], [-2.007, 1.422, 2.007], [-2.007, 8.5, 4.015], [-6.022, 8.5, 4.015], [-2.007, 2.833, 4.015], [-4.015, 4.245, 4.015], [-4.015, 9.911, 4.015], [0.0, 4.245, 4.015], [-4.015, 5.667, 6.022], [-2.007, 7.089, 6.022], [4.015, 5.667, 6.022], [-6.022, 7.089, 6.022], [0.0, 5.667, 6.022], [-2.007, 1.422, 6.022], [0.105, 4.018, 7.97], [-4.074, 4.369, 8.078], [-3.99, 10.001, 8.082], [-2.08, 2.919, 8.015], [-1.999, 8.568, 8.034], [-5.814, 8.335, 8.099], [-4.541, 6.453, 9.403], [-2.075, 6.897, 9.843], [-0.114, 5.215, 10.027], [3.826, 5.863, 10.075], [1.695, 7.197, 9.978], [-0.341, 7.207, 11.629], [0.399, 2.387, 11.814], [-5.076, 6.128, 11.849], [-2.416, 4.286, 11.888], [-3.001, 9.038, 11.95], [2.302, 5.116, 11.998], [-1.978, 1.936, 12.856], [-0.058, 4.72, 12.875], [-2.711, 6.649, 12.91], [-7.395, 5.704, 12.949], [-5.347, 8.478, 13.009], [-4.692, 3.854, 13.04], [-0.338, 7.099, 14.496], [0.305, 2.393, 14.606], [-2.348, 4.283, 14.64], [-5.006, 6.156, 14.647], [2.325, 5.225, 14.678], [-3.022, 9.002, 14.687], [-0.014, 4.764, 16.185], [-2.032, 1.914, 16.202], [-4.681, 3.788, 16.208], [-5.375, 8.516, 16.215], [-2.661, 6.638, 16.213], [-7.369, 5.709, 16.224], [-5.022, 6.165, 17.843], [-2.34, 4.277, 17.826], [0.322, 2.393, 17.837], [-3.015, 8.999, 17.839], [-0.336, 7.106, 17.832], [2.329, 5.226, 17.826], [-7.368, 5.702, 19.448], [-4.685, 3.805, 19.443], [-2.009, 1.917, 19.451], [-5.364, 8.53, 19.445], [-2.677, 6.639, 19.449], [-0.002, 4.753, 19.446]]}, "structure_relaxed_in_r2scan": {"lattice_angstrom": [[4.015, 5.667, 0.0], [-8.029, 5.667, 0.0], [-0.1, 3.873, 39.159]], "species": ["Ta", "Ta", "Ta", "Ta", "Ta", "Ta", "Ta", "Ta", "Ta", "Ta", "Ta", "Ta", "Ta", "Ta", "Ta", "Ta", "Ta", "Ta", "As", "As", "Ga", "As", "As", "As", "Al", "Al", "As", "Al", "As", "As", "As", "Ga", "Ga", "Ga", "Al", "Al", "Al", "As", "As", "As", "Ga", "As", "Ga", "As", "Ga", "As", "Al", "Al", "Al", "As", "As", "As", "Ga", "As", "Ga", "As", "Ga", "As", "Al", "Al", "Al", "As", "As", "As", "Ga", "As", "Ga", "As", "Ga", "As", "Al", "Al", "Al", "As", "As", "As", "Ga", "As", "Ga", "As", "Ga", "As", "As", "As", "As", "Al", "Al", "Al", "Ga", "As", "Ga", "Ga", "As", "Al", "As", "As", "As", "As", "As", "Ta", "Ta", "Ta", "Ta", "Ta", "Ta", "Ta", "Ta", "Ta", "Ta", "Ta", "Ta", "Ta", "Ta", "Ta", "Ta", "Ta", "Ta", "Ta", "Ta", "Ta", "Ta", "Ta", "Ta", "Ta", "Ta", "Ta", "Ta", "Ta", "Ta"], "cartesian_positions_angstrom": [[-0.261, 3.25, -18.092], [-0.919, 7.967, -18.128], [-2.94, 5.15, -18.108], [1.757, 6.1, -18.118], [-5.599, 7.02, -18.114], [-3.591, 9.86, -18.123], [-2.606, 2.785, -16.561], [2.084, 3.709, -16.567], [-3.268, 7.495, -16.529], [-5.276, 4.671, -16.522], [0.089, 0.912, -16.508], [-0.596, 5.607, -16.498], [1.786, 6.107, -14.949], [-0.944, 7.993, -14.942], [-2.983, 5.127, -14.94], [-0.27, 3.25, -14.913], [-3.582, 9.862, -14.904], [-5.597, 7.024, -14.85], [2.152, 3.798, -13.822], [-2.658, 2.753, -13.787], [-0.59, 5.659, -13.719], [-3.246, 7.455, -13.709], [0.067, 0.866, -13.695], [-5.288, 4.658, -13.659], [1.195, 2.393, -12.046], [-2.797, 9.143, -11.818], [-0.353, 4.288, -11.726], [-2.605, 3.436, -11.384], [-2.019, 7.302, -10.154], [2.105, 7.072, -10.092], [-5.898, 6.93, -10.113], [-3.787, 5.456, -10.228], [-3.851, 11.036, -10.219], [0.022, 5.88, -9.904], [-6.016, 8.458, -8.085], [-1.992, 2.801, -8.032], [-2.005, 8.527, -8.021], [-0.0, 4.256, -8.036], [-3.989, 4.266, -8.017], [-4.037, 9.906, -8.02], [-4.015, 5.667, -6.022], [-2.007, 7.089, -6.022], [4.015, 5.667, -6.022], [-6.022, 7.089, -6.022], [0.0, 5.667, -6.022], [-2.007, 1.422, -6.022], [-2.007, 8.5, -4.015], [2.007, 2.833, -4.015], [-2.007, 2.833, -4.015], [-4.015, 4.245, -4.015], [-4.015, 9.911, -4.015], [0.0, 4.245, -4.015], [-4.015, 5.667, -2.007], [-2.007, 7.089, -2.007], [4.015, 5.667, -2.007], [-6.022, 7.089, -2.007], [0.0, 5.667, -2.007], [-2.007, 1.422, -2.007], [-2.007, 8.5, 0.0], [-6.022, 8.5, 0.0], [-2.007, 2.833, 0.0], [-4.015, 4.245, 0.0], [-4.015, 9.911, 0.0], [0.0, 4.245, 0.0], [-4.015, 5.667, 2.007], [-2.007, 7.089, 2.007], [4.015, 5.667, 2.007], [-6.022, 7.089, 2.007], [0.0, 5.667, 2.007], [-2.007, 1.422, 2.007], [-2.007, 8.5, 4.015], [-6.022, 8.5, 4.015], [-2.007, 2.833, 4.015], [-4.015, 4.245, 4.015], [-4.015, 9.911, 4.015], [0.0, 4.245, 4.015], [-4.015, 5.667, 6.022], [-2.007, 7.089, 6.022], [4.015, 5.667, 6.022], [-6.022, 7.089, 6.022], [0.0, 5.667, 6.022], [-2.007, 1.422, 6.022], [0.109, 4.018, 7.961], [-4.072, 4.376, 8.078], [-3.984, 9.962, 8.064], [-2.083, 2.923, 8.015], [-1.979, 8.552, 8.035], [-5.824, 8.34, 8.095], [-4.559, 6.467, 9.426], [-2.071, 6.853, 9.824], [-0.056, 5.257, 9.996], [3.919, 5.853, 10.062], [1.744, 7.18, 9.987], [-0.354, 7.208, 11.609], [0.368, 2.404, 11.849], [-5.068, 6.183, 11.881], [-2.423, 4.299, 11.897], [-2.999, 9.036, 11.945], [2.308, 5.162, 12.006], [-1.991, 1.943, 12.888], [-0.059, 4.739, 12.906], [-2.708, 6.661, 12.972], [-7.386, 5.723, 12.97], [-5.344, 8.516, 13.044], [-4.704, 3.879, 13.08], [-0.34, 7.117, 14.493], [0.308, 2.407, 14.663], [-2.356, 4.291, 14.666], [-5.014, 6.184, 14.687], [2.326, 5.25, 14.71], [-3.023, 9.009, 14.707], [-0.033, 4.772, 16.189], [-2.037, 1.939, 16.227], [-4.678, 3.81, 16.23], [-5.37, 8.542, 16.244], [-2.666, 6.646, 16.232], [-7.371, 5.716, 16.251], [-5.029, 6.181, 17.868], [-2.338, 4.291, 17.828], [0.32, 2.397, 17.84], [-3.011, 9.01, 17.846], [-0.345, 7.116, 17.832], [2.313, 5.246, 17.797], [-7.365, 5.719, 19.441], [-4.698, 3.804, 19.427], [-2.03, 1.917, 19.443], [-5.383, 8.53, 19.432], [-2.677, 6.663, 19.43], [0.002, 4.763, 19.444]]}}, {"contact_face": "(110)", "contact_strains_percent": [-0.8, -1.0], "area_angstrom2": 45.5, "formula": "Al14As31Ga16Ta37", "electron_barrier_eV": 0.53, "hole_barrier_eV": 1.21, "interface_energy_J_per_m2": 0.82, "k_mesh": [6, 4, 1], "largest_force_eV_per_angstrom": 0.199, "relaxation_settled": true, "thickest_mixed_layer_angstrom": 2.7, "contact_atoms": 37, "contact_atoms_over_3.6_angstrom_from_the_semiconductors": 20, "structure_from_the_learned_potential": {"lattice_angstrom": [[0.0, 5.667, 0.0], [-8.029, 0.0, 0.0], [-3.202, -1.044, 44.718]], "species": ["Ta", "Ta", "Ta", "Ta", "Ta", "Ta", "Ga", "Ta", "Ta", "Ta", "Ta", "Ta", "Ta", "As", "Ga", "As", "Ta", "As", "Al", "As", "Al", "As", "As", "Ga", "Ga", "Al", "Al", "As", "As", "Ga", "As", "Ga", "As", "Al", "Al", "As", "As", "Ga", "As", "Ga", "As", "Al", "Al", "As", "As", "Ga", "As", "Ga", "As", "Al", "Al", "As", "As", "Ga", "As", "Ga", "As", "As", "As", "Al", "Al", "Ga", "Ga", "As", "As", "As", "As", "Al", "Al", "Ga", "As", "Ga", "As", "As", "Ta", "Ta", "Ta", "Ta", "Ta", "Ta", "Ta", "Ta", "Ta", "Ta", "Ta", "Ta", "Ta", "Ta", "Ta", "Ta", "Ta", "Ta", "Ta", "Ta", "Ta", "Ta", "Ta", "Ta"], "cartesian_positions_angstrom": [[-2.556, 3.935, -18.933], [-5.393, 0.292, -18.869], [-2.635, 1.137, -18.825], [-5.294, 3.071, -18.797], [-7.975, 2.126, -18.77], [-7.982, 4.962, -18.757], [-3.984, 4.932, -16.903], [-1.375, 0.333, -16.448], [-3.961, 2.086, -16.431], [-6.582, 3.986, -16.404], [-1.342, 3.167, -16.387], [-6.642, 1.166, -16.354], [-3.169, 4.233, -14.523], [-5.47, 2.584, -14.41], [-7.815, 5.277, -14.418], [-2.436, 1.46, -14.265], [-0.01, 2.486, -14.162], [-0.037, 4.278, -12.108], [-2.118, 2.852, -12.078], [-4.068, 4.379, -12.049], [-5.997, 2.885, -11.942], [-2.0, 1.442, -10.067], [-6.002, 1.377, -10.04], [-0.008, 5.695, -10.004], [-3.962, 5.67, -10.002], [-6.019, 2.819, -8.024], [-2.011, 2.828, -8.018], [-0.001, 4.226, -8.046], [-4.013, 4.229, -8.031], [-4.015, 0.0, -6.022], [-6.022, 1.422, -6.022], [0.0, 0.0, -6.022], [-2.007, 1.422, -6.022], [-6.022, 2.833, -4.015], [-2.007, 2.833, -4.015], [-4.015, 4.245, -4.015], [0.0, 4.245, -4.015], [-4.015, 0.0, -2.007], [-6.022, 1.422, -2.007], [0.0, 0.0, -2.007], [-2.007, 1.422, -2.007], [-6.022, 2.833, 0.0], [-2.007, 2.833, 0.0], [-4.015, 4.245, 0.0], [0.0, 4.245, 0.0], [-4.015, 0.0, 2.007], [-6.022, 1.422, 2.007], [0.0, 0.0, 2.007], [-2.007, 1.422, 2.007], [-6.022, 2.833, 4.015], [-2.007, 2.833, 4.015], [-4.015, 4.245, 4.015], [0.0, 4.245, 4.015], [-4.015, 0.0, 6.022], [-6.022, 1.422, 6.022], [0.0, 0.0, 6.022], [-2.007, 1.422, 6.022], [-3.997, 4.228, 8.027], [-0.024, 4.231, 8.029], [-6.025, 2.856, 8.001], [-2.011, 2.796, 8.055], [-8.026, 5.689, 9.99], [-4.029, 5.665, 10.003], [-6.019, 1.38, 9.963], [-2.016, 1.417, 10.136], [-7.932, 4.213, 11.929], [-4.124, 4.221, 11.974], [-6.043, 2.705, 11.967], [-2.02, 2.985, 12.052], [-7.331, 4.99, 14.178], [-6.491, 1.739, 14.213], [-4.44, 4.935, 14.29], [-2.067, 2.606, 14.486], [-1.869, 5.614, 14.544], [-5.836, 5.854, 16.353], [-0.409, 1.96, 16.341], [-5.836, 3.041, 16.357], [-3.174, 3.902, 16.463], [-3.196, 1.079, 16.497], [-0.484, 4.777, 16.597], [-1.802, 2.952, 18.753], [-7.164, 1.064, 18.761], [-4.508, 2.038, 18.77], [-4.504, 4.875, 18.774], [-1.821, 5.8, 18.798], [-7.139, 3.887, 18.804], [-5.827, 2.961, 21.145], [-5.832, 5.795, 21.151], [-0.474, 4.846, 21.165], [-3.148, 3.902, 21.16], [-0.473, 2.016, 21.158], [-3.151, 1.073, 21.156], [-7.172, 3.9, 23.519], [-7.166, 1.067, 23.55], [-1.833, 5.809, 23.522], [-4.496, 4.832, 23.542], [-1.808, 2.974, 23.552], [-4.466, 1.998, 23.509]]}, "structure_relaxed_in_r2scan": {"lattice_angstrom": [[0.0, 5.667, 0.0], [-8.029, 0.0, 0.0], [-3.169, -1.122, 44.75]], "species": ["Ta", "Ta", "Ta", "Ta", "Ta", "Ta", "Ga", "Ta", "Ta", "Ta", "Ta", "Ta", "Ta", "As", "Ga", "As", "Ta", "As", "Al", "As", "Al", "As", "As", "Ga", "Ga", "Al", "Al", "As", "As", "Ga", "As", "Ga", "As", "Al", "Al", "As", "As", "Ga", "As", "Ga", "As", "Al", "Al", "As", "As", "Ga", "As", "Ga", "As", "Al", "Al", "As", "As", "Ga", "As", "Ga", "As", "As", "As", "Al", "Al", "Ga", "Ga", "As", "As", "As", "As", "Al", "Al", "Ga", "As", "Ga", "As", "As", "Ta", "Ta", "Ta", "Ta", "Ta", "Ta", "Ta", "Ta", "Ta", "Ta", "Ta", "Ta", "Ta", "Ta", "Ta", "Ta", "Ta", "Ta", "Ta", "Ta", "Ta", "Ta", "Ta", "Ta"], "cartesian_positions_angstrom": [[-2.594, 4.029, -18.946], [-5.431, 0.392, -18.914], [-2.672, 1.227, -18.857], [-5.346, 3.182, -18.849], [-8.018, 2.215, -18.766], [-8.022, 5.051, -18.756], [-4.044, 5.059, -16.902], [-1.414, 0.366, -16.422], [-3.941, 2.188, -16.507], [-6.618, 4.094, -16.409], [-1.355, 3.208, -16.396], [-6.644, 1.255, -16.389], [-3.213, 4.381, -14.569], [-5.432, 2.723, -14.499], [-7.711, 5.448, -14.292], [-2.422, 1.415, -14.213], [0.009, 2.543, -14.161], [-0.07, 4.281, -12.09], [-2.113, 2.781, -12.054], [-4.045, 4.299, -12.02], [-6.026, 2.848, -12.019], [-1.984, 1.408, -10.035], [-5.999, 1.378, -10.062], [0.016, 5.668, -9.996], [-3.965, 5.65, -10.019], [-6.013, 2.81, -8.048], [-2.006, 2.832, -8.03], [0.009, 4.225, -8.023], [-4.014, 4.234, -8.017], [-4.015, 0.0, -6.022], [-6.022, 1.422, -6.022], [0.0, 0.0, -6.022], [-2.007, 1.422, -6.022], [-6.022, 2.833, -4.015], [-2.007, 2.833, -4.015], [-4.015, 4.245, -4.015], [0.0, 4.245, -4.015], [-4.015, 0.0, -2.007], [-6.022, 1.422, -2.007], [0.0, 0.0, -2.007], [-2.007, 1.422, -2.007], [-6.022, 2.833, 0.0], [-2.007, 2.833, 0.0], [-4.015, 4.245, 0.0], [0.0, 4.245, 0.0], [-4.015, 0.0, 2.007], [-6.022, 1.422, 2.007], [0.0, 0.0, 2.007], [-2.007, 1.422, 2.007], [-6.022, 2.833, 4.015], [-2.007, 2.833, 4.015], [-4.015, 4.245, 4.015], [0.0, 4.245, 4.015], [-4.015, 0.0, 6.022], [-6.022, 1.422, 6.022], [0.0, 0.0, 6.022], [-2.007, 1.422, 6.022], [-3.982, 4.241, 8.021], [-0.012, 4.237, 8.015], [-6.008, 2.863, 8.01], [-2.0, 2.8, 8.066], [-8.005, 5.695, 9.984], [-4.0, 5.66, 10.022], [-5.99, 1.371, 9.943], [-1.994, 1.427, 10.138], [-7.905, 4.229, 11.913], [-4.104, 4.19, 11.971], [-6.045, 2.698, 11.952], [-1.979, 3.001, 12.073], [-7.203, 4.929, 14.154], [-6.567, 1.775, 14.196], [-4.471, 4.842, 14.308], [-2.032, 2.782, 14.55], [-1.861, 5.73, 14.532], [-5.87, 5.846, 16.327], [-0.439, 1.97, 16.393], [-5.859, 3.017, 16.318], [-3.223, 3.943, 16.525], [-3.24, 1.124, 16.514], [-0.479, 4.784, 16.543], [-1.816, 2.952, 18.786], [-7.196, 1.074, 18.759], [-4.515, 2.05, 18.797], [-4.532, 4.892, 18.803], [-1.846, 5.799, 18.82], [-7.179, 3.897, 18.797], [-5.846, 2.957, 21.143], [-5.862, 5.791, 21.162], [-0.489, 4.86, 21.148], [-3.173, 3.904, 21.185], [-0.487, 2.029, 21.163], [-3.178, 1.079, 21.189], [-7.182, 3.912, 23.519], [-7.181, 1.078, 23.558], [-1.852, 5.808, 23.546], [-4.521, 4.836, 23.577], [-1.824, 2.984, 23.597], [-4.478, 2.01, 23.533]]}}], "notes_on_the_results": {"notes": ["in cell 1 the two interfaces together are rich in the semiconductor's anions, as the search could choose among a face's endings and add atoms; a real contact with fewer to draw on could have another barrier", "in 1 of its 2 cells the two crystals have mixed, so the interface isn't abrupt: the barrier there is that of the mixed layer found, and not of the contact's own crystal and face, and the interface energy includes the heat of that reaction, as far as this thin cell and short search let it go", "the search could add or remove atoms at the chemical potentials given, as if from a reservoir, and the interface energy includes what that gained; had the two crystals been their only source, with pure elements left over or the alloy's proportions shifted, the same cells would give 0.78 J/m², or less if those elements reacted in turn"]}, "run_times": ["structure search with the learned potential PET-MAD, 4 runs (98 to 148 atoms): 412 to 562 s each on 16 vCPUs (AMD EPYC, Intel Xeon).", "r²SCAN relaxation in our DFT code, 2 runs (98 to 129 atoms): 315 to 321 s each on 16 vCPUs (Intel Xeon).", "r²SCAN single point in our DFT code (129 atoms): 824 s on 16 vCPUs (AMD EPYC).", "r²SCAN single point in our DFT code (98 atoms): 306 s on 16 vCPUs (Intel Xeon)."]}